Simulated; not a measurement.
{"material": "PbSn₀.₅Ti₀.₅O₃/YAl₀.₅Lu₀.₅O₃ on YAl₀.₅Lu₀.₅O₃(001)", "family": "junctions of perovskite oxides", "design": {"substrate": "YAl0.5Lu0.5O3", "face": "001", "first": "PbSn0.5Ti0.5O3", "second": "YAl0.5Lu0.5O3"}, "junction": "PbSn₀.₅Ti₀.₅O₃/YAl₀.₅Lu₀.₅O₃ on YAl₀.₅Lu₀.₅O₃(001)", "structure": "perovskite", "substrate": "YAl₀.₅Lu₀.₅O₃", "face": "(001)", "method": {"program": "dft", "version": "0.2.0 for most permittivities and relaxations of superlattices", "settings": "PAW at 520 eV. Each layer is relaxed in r²SCAN as a strained bulk crystal. Its band edges are those of a dielectric-dependent hybrid, which is PBE0 with its share of exact exchange set once to the inverse of the layer's electronic permittivity in r²SCAN. r²SCAN adds the shifts from a finer k-mesh and from spin–orbit coupling. The potentials at the atoms of an r²SCAN superlattice line up the two layers, whose middles are held while the interfaces relax, and the barriers are the mean of its two interfaces'."}, "check_against_measurements": {"summary": "The barrier for holes was compared with five measured junctions (Schafranek et al., 2011; Treske et al., 2015; Baniecki et al., 2017; Kim et al., 2019; Hoffmann et al., 2026), which are too few for a verdict. Two of the five are photoemission values that their authors think 0.3 and 0.4 eV too small, and two more junctions were left out since laboratories disagree. Its mean error was 0.58 eV in a value, more than the measured values' mean size of 0.34 eV, and 0.43 eV in a change between two junctions, which beats predicting no change (0.73 eV) only through one of the five. Two barriers calculated as 1.1 eV were measured as 0.16 and 0.30 eV, and one calculated as −0.54 eV as 0.15 eV. HSE06, which hadn't been chosen beforehand, did better on the same five, with 0.37 eV in a value and 0.16 eV in a change. The barrier for electrons did worse than predicting no change, with a mean error of 1.2 eV on six junctions, whose values were derived from valence offsets and gaps, or from tunnelling fits that their authors call underestimates (Kim et al., 2017 and 2019; Cho et al., 2021). Alloys and the gaps are unchecked.", "properties": {"barrier for holes": {"bar": "missed, with too few cases, an error in a change of 0.43 eV, against a bar of 0.35 and 0.73 for predicting no change, and an error in a value of 0.58 eV, against a bar of 0.17", "least_change_taken_as_resolved": "0.75 eV"}}, "failed": {"barrier for electrons": "an error in a change of 0.83 eV, against a bar of 0.13 and 0.27 for predicting no change"}}, "warnings": "An alloy is one small ordered cell, the interfaces are undoped, and the atoms don't vibrate. Whether a layer could be grown, or would relax its strain, separate or take another structure, is untested. Each bulk layer keeps a centre of inversion, so a ferroelectric is calculated unpolarised. The superlattice's free planes can polarise. In five junctions with a titanate, barring their moves in the plane changed the r²SCAN line-up by up to 0.05 eV. Relaxed in the DFT code's r²SCAN, eleven alloys' lattice constants lay from 0.1% below to 0.8% above the interpolated ones, so an alloy's strains can be out by that much. Two B cations in equal amounts are in rock-salt order, whose gap may be far from a random alloy's. The layers share an AO plane at one interface and a BO₂ plane at the other, and the barriers are the mean of the two. Those planes leave no charge even where the cations' valences differ, so any electron gas is left out.", "definitions": "The barrier for electrons is the second layer's conduction edge less the first's, and that for holes is the first's valence edge less the second's. Of the four methods, the last is the result, and the only one that the check against measurements speaks of. The substrate only sets the lattice in the plane. Strain is positive under tension, against a lattice that in an alloy is interpolated linearly between calculated ones.", "barriers_from_the_first_layer_into_the_second_eV": {"r²SCAN": {"electrons": 2.808, "holes": 0.02}, "HSE06": {"electrons": 2.96, "holes": 0.484}, "dielectric-dependent hybrid": {"electrons": 3.239, "holes": 0.913}, "that hybrid with spin–orbit coupling": {"electrons": 3.455, "holes": 0.733}}, "calculated_alignment": "straddling (type I)", "layers": [{"material": "PbSn₀.₅Ti₀.₅O₃", "is_an_ordered_model_of_an_alloy": true, "strains_along_the_cell_vectors_in_the_plane_percent": [-2.91, -2.91], "principal_strains_in_the_plane_percent": [-2.91, -2.91], "strain_along_the_growth_percent": 3.2, "mean_bonds_A": {"Sn–O": 2.05, "Ti–O": 1.96}, "mean_B_O_B_angles_degrees": {"in the plane": 159.8, "across the plane": 176.3}, "electronic_permittivity_r2scan": 6.41, "share_of_exact_exchange": 0.156, "orbitals_of_the_edges_r2scan": {"valence": {"O 2p": 0.706, "Pb 6s": 0.282}, "conduction": {"O 2s": 0.203, "O 2p": 0.034, "Sn 5s": 0.093, "Ti 4s": 0.005, "Ti 3d": 0.327, "Pb 6p": 0.335}}, "gap_eV": {"r²SCAN": 2.585, "HSE06": 3.228, "dielectric-dependent hybrid": 3.237, "that hybrid with spin–orbit coupling": 3.027}, "structure_before_relaxing_A": {"symbols": ["O", "O", "O", "O", "O", "O", "O", "O", "O", "O", "O", "O", "Sn", "Ti", "Ti", "Sn", "Pb", "Pb", "Pb", "Pb"], "cell": [[5.497, 0.0, 0.0], [0.0, 5.497, 0.0], [0.0, 0.0, 8.150351]], "positions": [[1.236825, 1.511675, -0.203766], [3.985325, 1.236825, 0.203766], [1.511675, 4.260175, -0.203766], [4.260175, 3.985325, 0.203766], [0.27484, 0.0, 2.037588], [2.47366, 2.7485, 2.037588], [1.511675, 1.236825, 4.278941], [4.260175, 1.511675, 3.87141], [1.236825, 3.985325, 4.278941], [3.985325, 4.260175, 3.87141], [-0.27484, 0.0, 6.112763], [3.02334, 2.7485, 6.112763], [0.0, 0.0, 0.0], [2.7485, 2.7485, 0.0], [0.0, 0.0, 4.075175], [2.7485, 2.7485, 4.075175], [2.7485, 0.0, 2.037588], [0.0, 2.7485, 2.037588], [2.7485, 0.0, 6.112763], [0.0, 2.7485, 6.112763]]}, "structure_after_relaxing_A": {"symbols": ["O", "O", "O", "O", "O", "O", "O", "O", "O", "O", "O", "O", "Sn", "Ti", "Ti", "Sn", "Pb", "Pb", "Pb", "Pb"], "cell": [[5.497, 0.0, 0.0], [0.0, 5.497, 0.0], [0.011761, -0.02658, 8.263146]], "positions": [[1.177167, 1.625096, 8.239301], [3.845365, 1.165856, 0.038084], [1.663396, 4.304564, 8.225061], [4.331594, 3.845324, 0.023845], [0.06621, -0.028157, 2.105092], [2.68817, 2.763367, 2.02648], [1.588975, 1.083534, 4.155417], [4.406015, 1.569354, 4.093488], [1.102746, 3.901066, 4.169657], [3.919786, 4.386886, 4.107728], [5.442551, 0.001577, 6.158053], [2.820591, 2.707053, 6.236665], [-0.0, 0.0, 0.0], [2.7485, 2.7485, -0.0], [0.005881, -0.01329, 4.131573], [2.754381, 2.73521, 4.131573], [2.732217, -0.015717, 2.066316], [0.022163, 2.750927, 2.065257], [2.776544, -0.010863, 6.19683], [-0.010402, 2.719493, 6.197889]]}}, {"material": "YAl₀.₅Lu₀.₅O₃", "is_an_ordered_model_of_an_alloy": true, "strains_along_the_cell_vectors_in_the_plane_percent": [0.0, 0.0], "principal_strains_in_the_plane_percent": [0.0, 0.0], "strain_along_the_growth_percent": 0.68, "mean_bonds_A": {"Al–O": 1.934, "Lu–O": 2.183}, "warning": "The spin–orbit shift of a valence edge with Lu 4f in it is r²SCAN's, and is too large. In LaLuO₃ the DFT code gives 0.21 eV in r²SCAN, and 0.04 eV in the hybrid itself.", "mean_B_O_B_angles_degrees": {"in the plane": 143.4, "across the plane": 139.9}, "electronic_permittivity_r2scan": 4.04, "share_of_exact_exchange": 0.247, "orbitals_of_the_edges_r2scan": {"valence": {"O 2p": 0.791, "Lu 4f": 0.182, "Y 4d": 0.02}, "conduction": {"O 2s": 0.01, "O 2p": 0.074, "Al 3p": 0.012, "Lu 5d": 0.303, "Y 5s": 0.005, "Y 4d": 0.592}}, "gap_eV": {"r²SCAN": 5.412, "HSE06": 6.672, "dielectric-dependent hybrid": 7.389, "that hybrid with spin–orbit coupling": 7.214}, "structure_before_relaxing_A": {"symbols": ["O", "O", "O", "O", "O", "O", "O", "O", "O", "O", "O", "O", "Al", "Lu", "Lu", "Al", "Y", "Y", "Y", "Y"], "cell": [[5.497, 0.0, 0.0], [0.0, 5.497, 0.0], [0.0, 0.0, 7.774]], "positions": [[1.236825, 1.511675, -0.194348], [3.985325, 1.236825, 0.194348], [1.511675, 4.260175, -0.194348], [4.260175, 3.985325, 0.194348], [0.274852, 0.0, 1.9435], [2.473648, 2.7485, 1.9435], [1.236825, 1.511675, 4.081348], [3.985325, 1.236825, 3.692652], [1.511675, 4.260175, 4.081348], [4.260175, 3.985325, 3.692652], [-0.274852, 0.0, 5.8305], [3.023352, 2.7485, 5.8305], [0.0, 0.0, 0.0], [2.7485, 2.7485, 0.0], [0.0, 0.0, 3.887], [2.7485, 2.7485, 3.887], [2.7485, 0.0, 1.9435], [0.0, 2.7485, 1.9435], [2.7485, 0.0, 5.8305], [0.0, 2.7485, 5.8305]]}, "structure_after_relaxing_A": {"symbols": ["O", "O", "O", "O", "O", "O", "O", "O", "O", "O", "O", "O", "Al", "Lu", "Lu", "Al", "Y", "Y", "Y", "Y"], "cell": [[5.497, 0.0, 0.0], [0.0, 5.497, 0.0], [0.169605, 0.0, 7.826728]], "positions": [[1.137968, 1.587949, 7.334972], [3.966063, 1.019351, 0.504051], [1.700541, 4.477649, 7.322677], [4.528637, 3.909051, 0.491756], [0.705123, 0.253089, 1.824499], [2.128179, 3.001589, 2.088865], [1.302365, 1.729149, 4.417416], [3.801666, 1.160551, 3.421608], [1.864939, 4.336449, 4.40512], [4.364239, 3.767851, 3.409313], [4.961481, -0.253089, 6.00223], [3.538425, 2.495411, 5.737863], [0.0, -0.0, -0.0], [2.7485, 2.7485, 0.0], [0.084802, -0.0, 3.913364], [2.833302, 2.7485, 3.913364], [2.887017, -0.303197, 1.993327], [-0.053715, 2.445303, 1.920037], [2.779588, 0.303197, 5.833401], [0.223319, 3.051697, 5.906691]]}}], "superlattice": {"thicknesses_A": {"PbSn₀.₅Ti₀.₅O₃": 22.7, "YAl₀.₅Lu₀.₅O₃": 25.4}, "atoms_held": [1, 3, 6, 8, 11, 14, 17, 20, 23, 26, 29, 31, 34, 36, 39, 42, 45, 48, 51, 53, 56, 59, 63, 66, 70, 73, 76, 79, 82, 85, 89, 92, 95, 98, 102, 105, 108, 111, 115, 118], "structure_before_relaxing_A": {"symbols": ["O", "O", "O", "O", "O", "O", "O", "O", "O", "O", "O", "O", "O", "O", "O", "O", "O", "O", "O", "O", "O", "O", "O", "O", "O", "O", "O", "O", "O", "O", "O", "O", "O", "Sn", "Sn", "Sn", "Ti", "Ti", "Ti", "Ti", "Ti", "Sn", "Sn", "Sn", "Pb", "Pb", "Pb", "Pb", "Pb", "Pb", "Pb", "Pb", "Pb", "Pb", "Pb", "O", "O", "O", "O", "O", "O", "O", "O", "O", "O", "O", "O", "O", "O", "O", "O", "O", "O", "O", "O", "O", "O", "O", "O", "O", "O", "O", "O", "O", "O", "O", "O", "O", "O", "O", "O", "O", "O", "O", "Al", "Al", "Al", "Lu", "Lu", "Lu", "Lu", "Lu", "Lu", "Lu", "Al", "Al", "Al", "Y", "Y", "Y", "Y", "Y", "Y", "Y", "Y", "Y", "Y", "Y", "Y", "Y"], "cell": [[5.497, 0.0, 0.0], [0.0, 5.497, 0.0], [0.583559, -0.073095, 48.160518]], "positions": [[1.748965, 1.578581, 48.136673], [1.177167, 1.625096, 8.239301], [1.188928, 1.598516, 16.502447], [3.857126, 1.139276, 8.30123], [3.868887, 1.112696, 16.564376], [2.235194, 4.258049, 48.122433], [1.663396, 4.304564, 8.225061], [1.675157, 4.277984, 16.488207], [4.343355, 3.818744, 8.286991], [4.355116, 3.792164, 16.550137], [0.06621, 5.468843, 2.105092], [5.574971, 5.442263, 10.368238], [5.586732, 5.415683, 18.631384], [2.68817, 2.763367, 2.02648], [2.699931, 2.736787, 10.289626], [2.711692, 2.710207, 18.552772], [1.588975, 1.083534, 4.155417], [1.600736, 1.056954, 12.418563], [1.612497, 1.030374, 20.681709], [4.406015, 1.569354, 4.093488], [4.417776, 1.542774, 12.356634], [4.429537, 1.516194, 20.61978], [1.102746, 3.901066, 4.169657], [1.114507, 3.874486, 12.432803], [1.126268, 3.847906, 20.695949], [3.919786, 4.386886, 4.107728], [3.931547, 4.360306, 12.370874], [3.943308, 4.333726, 20.63402], [5.442551, 0.001577, 6.158053], [5.454312, 5.471997, 14.421199], [2.820591, 2.707053, 6.236665], [2.832352, 2.680473, 14.499811], [2.844113, 2.653893, 22.762957], [-0.0, -0.0, 0.0], [5.508761, 5.47042, 8.263146], [5.520522, 5.44384, 16.526292], [2.760261, 2.72192, 8.263146], [2.772022, 2.69534, 16.526292], [5.502881, 5.48371, 4.131573], [5.514642, 5.45713, 12.394719], [5.526403, 5.43055, 20.657865], [2.754381, 2.73521, 4.131573], [2.766142, 2.70863, 12.394719], [2.777903, 2.68205, 20.657865], [2.732217, 5.481283, 2.066316], [2.743978, 5.454703, 10.329462], [2.755739, 5.428123, 18.592608], [5.519163, 2.750927, 2.065257], [5.530924, 2.724347, 10.328403], [5.542685, 2.697767, 18.591549], [2.776544, 5.486137, 6.19683], [2.788305, 5.459557, 14.459976], [5.486598, 2.719493, 6.197889], [5.498359, 2.692913, 14.461035], [5.51012, 2.666333, 22.724181], [1.043107, 1.514854, 24.188577], [1.212712, 1.514854, 32.015305], [1.382317, 1.514854, 39.842033], [4.040807, 0.946256, 25.184384], [4.210412, 0.946256, 33.011112], [4.380017, 0.946256, 40.83784], [3.966063, 1.019351, 0.504051], [1.60568, 4.404554, 24.176282], [1.775285, 4.404554, 32.00301], [1.94489, 4.404554, 39.829738], [4.603381, 3.835956, 25.172089], [4.772986, 3.835956, 32.998817], [4.942591, 3.835956, 40.825545], [4.528637, 3.909051, 0.491756], [0.779867, 0.179994, 26.504832], [0.949472, 0.179994, 34.33156], [1.119077, 0.179994, 42.158288], [2.202923, 2.928494, 26.769198], [2.372528, 2.928494, 34.595926], [2.542133, 2.928494, 42.422654], [1.377109, 1.656054, 29.097749], [1.546714, 1.656054, 36.924477], [1.716319, 1.656054, 44.751205], [3.87641, 1.087456, 28.101941], [4.046015, 1.087456, 35.928669], [4.21562, 1.087456, 43.755397], [1.939683, 4.263354, 29.085453], [2.109288, 4.263354, 36.912181], [2.278893, 4.263354, 44.738909], [4.438983, 3.694756, 28.089646], [4.608588, 3.694756, 35.916374], [4.778193, 3.694756, 43.743102], [4.86662, 5.170816, 22.855835], [5.036225, 5.170816, 30.682563], [5.20583, 5.170816, 38.509291], [5.375435, 5.170816, 46.336019], [3.613169, 2.422316, 30.418196], [3.782774, 2.422316, 38.244924], [3.952379, 2.422316, 46.071652], [5.571744, 5.423905, 24.680333], [5.741349, 5.423905, 32.507061], [5.910954, 5.423905, 40.333789], [2.823244, 2.675405, 24.680333], [2.992849, 2.675405, 32.507061], [3.162454, 2.675405, 40.333789], [2.7485, 2.7485, -0.0], [5.656546, 5.423905, 28.593697], [5.826151, 5.423905, 36.420425], [5.995756, 5.423905, 44.247153], [2.908046, 2.675405, 28.593697], [3.077651, 2.675405, 36.420425], [3.247256, 2.675405, 44.247153], [2.961761, 5.120708, 26.67366], [3.131366, 5.120708, 34.500388], [3.300971, 5.120708, 42.327116], [5.518029, 2.372208, 26.60037], [5.687634, 2.372208, 34.427098], [5.857239, 2.372208, 42.253826], [2.684727, 0.230102, 22.687006], [2.854332, 0.230102, 30.513734], [3.023937, 0.230102, 38.340462], [3.193542, 0.230102, 46.16719], [5.795063, 2.978602, 30.587024], [0.467668, 2.978602, 38.413752], [0.637273, 2.978602, 46.24048]]}, "structure_after_relaxing_A": {"symbols": ["O", "O", "O", "O", "O", "O", "O", "O", "O", "O", "O", "O", "O", "O", "O", "O", "O", "O", "O", "O", "O", "O", "O", "O", "O", "O", "O", "O", "O", "O", "O", "O", "O", "Sn", "Sn", "Sn", "Ti", "Ti", "Ti", "Ti", "Ti", "Sn", "Sn", "Sn", "Pb", "Pb", "Pb", "Pb", "Pb", "Pb", "Pb", "Pb", "Pb", "Pb", "Pb", "O", "O", "O", "O", "O", "O", "O", "O", "O", "O", "O", "O", "O", "O", "O", "O", "O", "O", "O", "O", "O", "O", "O", "O", "O", "O", "O", "O", "O", "O", "O", "O", "O", "O", "O", "O", "O", "O", "O", "Al", "Al", "Al", "Lu", "Lu", "Lu", "Lu", "Lu", "Lu", "Lu", "Al", "Al", "Al", "Y", "Y", "Y", "Y", "Y", "Y", "Y", "Y", "Y", "Y", "Y", "Y", "Y"], "cell": [[5.497, 0.0, 0.0], [0.0, 5.497, 0.0], [0.583559, -0.073095, 48.160518]], "positions": [[1.582317, 1.518245, 47.573595], [1.177167, 1.625096, 8.239301], [1.186602, 1.602249, 16.497312], [3.857126, 1.139276, 8.30123], [3.869748, 1.129913, 16.582672], [2.117766, 4.365647, 47.519336], [1.663396, 4.304564, 8.225061], [1.674111, 4.282522, 16.430061], [4.343355, 3.818744, 8.286991], [4.348167, 3.79332, 16.533925], [0.204103, 5.531903, 2.09856], [5.574971, 5.442263, 10.368238], [5.639601, 5.299323, 18.616256], [2.517457, 2.601215, 2.161683], [2.699931, 2.736787, 10.289626], [2.642103, 2.788951, 18.544817], [1.504721, 1.129934, 4.328198], [1.600736, 1.056954, 12.418563], [1.624071, 0.981457, 20.818101], [4.292294, 1.459241, 4.131894], [4.417776, 1.542774, 12.356634], [4.409871, 1.489169, 20.401432], [1.137313, 3.95439, 4.276401], [1.114507, 3.874486, 12.432803], [1.135805, 3.89269, 20.813856], [4.00376, 4.281513, 4.089125], [3.931547, 4.360306, 12.370874], [3.814086, 4.400553, 20.71962], [5.373838, -0.037679, 6.193241], [5.454312, 5.471997, 14.421199], [2.845634, 2.720997, 6.279954], [2.832352, 2.680473, 14.499811], [3.013734, 2.354774, 22.603154], [-0.098527, 0.002386, -0.017952], [5.508761, 5.47042, 8.263146], [5.514138, 5.448218, 16.535491], [2.760261, 2.72192, 8.263146], [2.761548, 2.701098, 16.494014], [5.502121, 5.488489, 4.192228], [5.514642, 5.45713, 12.394719], [5.472033, 5.453409, 20.747482], [2.725228, 2.738233, 4.202067], [2.766142, 2.70863, 12.394719], [2.764733, 2.67672, 20.605158], [2.705848, 5.596417, 2.185154], [2.743978, 5.454703, 10.329462], [2.713752, 5.412087, 18.607345], [5.479032, 2.786256, 2.228533], [5.530924, 2.724347, 10.328403], [5.537432, 2.749745, 18.537085], [2.795541, 5.483338, 6.233999], [2.788305, 5.459557, 14.459976], [5.473297, 2.735628, 6.23553], [5.498359, 2.692913, 14.461035], [5.541287, 2.742052, 22.80379], [1.034158, 1.556545, 24.499274], [1.212712, 1.514854, 32.015305], [1.383194, 1.514045, 39.816785], [4.064231, 0.941025, 25.11658], [4.210412, 0.946256, 33.011112], [4.374318, 0.940562, 40.798652], [3.605054, 0.846963, 0.141755], [1.758833, 4.521064, 24.214284], [1.775285, 4.404554, 32.00301], [1.945812, 4.399234, 39.806925], [4.637382, 3.881747, 25.094845], [4.772986, 3.835956, 32.998817], [4.942708, 3.829716, 40.787731], [4.650142, 3.642768, 0.198267], [0.77394, 0.118323, 26.56383], [0.949472, 0.179994, 34.33156], [1.124107, 0.177214, 42.079376], [2.216489, 2.945922, 26.788945], [2.372528, 2.928494, 34.595926], [2.535502, 2.926016, 42.375017], [1.386269, 1.656982, 29.09793], [1.546714, 1.656054, 36.924477], [1.699586, 1.653075, 44.660996], [3.890977, 1.10708, 28.071907], [4.046015, 1.087456, 35.928669], [4.212592, 1.090043, 43.699436], [1.933075, 4.258132, 29.116551], [2.109288, 4.263354, 36.912181], [2.279065, 4.274632, 44.642012], [4.430489, 3.714755, 28.06804], [4.608588, 3.694756, 35.916374], [4.781632, 3.682499, 43.675424], [5.148371, 5.512682, 22.659179], [5.027364, 5.168186, 30.696544], [5.20583, 5.170816, 38.509291], [5.343196, 5.152486, 46.15271], [3.624887, 2.419904, 30.414282], [3.782774, 2.422316, 38.244924], [3.906746, 2.45248, 46.002275], [5.681461, 5.430327, 24.751736], [5.741349, 5.423905, 32.507061], [5.908624, 5.421667, 40.297306], [2.810193, 2.660163, 24.729256], [2.992849, 2.675405, 32.507061], [3.161649, 2.672692, 40.308031], [2.742784, 2.815098, -0.018614], [5.652461, 5.425784, 28.618983], [5.826151, 5.423905, 36.420425], [6.006879, 5.410681, 44.129773], [2.918848, 2.688105, 28.599336], [3.077651, 2.675405, 36.420425], [3.234919, 2.687718, 44.1816], [2.981386, 5.137112, 26.648214], [3.131366, 5.120708, 34.500388], [3.29774, 5.114849, 42.279833], [5.544528, 2.36675, 26.59098], [5.687634, 2.372208, 34.427098], [5.858093, 2.365434, 42.20046], [2.858919, 0.056967, 22.609538], [2.849771, 0.231545, 30.523121], [3.023937, 0.230102, 38.340462], [3.189554, 0.284896, 46.077684], [5.805221, 2.98073, 30.591232], [0.467668, 2.978602, 38.413752], [0.594684, 2.963802, 46.125382]]}}, "run_times": ["r²SCAN relaxation of a strained layer in the DFT code, 4 runs (20 atoms): 68 to 115 s each on 16 vCPUs (AMD EPYC, Intel Xeon).", "r²SCAN bands and permittivity of a strained layer in the DFT code, 2 runs (20 atoms): 107 to 224 s each on 16 vCPUs (AMD EPYC, Intel Xeon).", "r²SCAN, HSE06, dielectric-dependent hybrid and spin–orbit levels of a strained layer in the DFT code, 2 runs (20 atoms): 194 to 213 s each on 16 vCPUs (Intel Xeon).", "r²SCAN relaxation of the superlattice (120 atoms): 375 s on 16 vCPUs (Intel Xeon)."]}